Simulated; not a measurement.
{"formula": "La4CoPt3", "space_group": "Pmm2", "property": "magnetic ground state among collinear orders", "method": {"name": "r²SCAN", "program": "dft", "known_error": "On metals of V to Ni other than oxides and halides in our tests, it told rightly whether a magnet has a net moment or is an antiferromagnet in 82 of 96, made strong magnets' net moments 14% too large on average, and gave moments to 13 of 22 that have no magnetic order. Its competing phases and elements may have used any of our builds. Put on one zero, their energies agreed within 0.13 meV per atom in nine of ten, but about one magnetic run in fifty ended in another state."}, "notes": ["The moments are spins alone, and a site's is that within a sphere whose radius is about 0.4 of its atom's shortest bond.", "A label such as La2 counts that element's sites, in the structure's order.", "The values with spin–orbit coupling rest on a further run, with no atom moved and the spins started along c. All the others leave it out.", "r²SCAN puts the magnetic metals Cr, Fe and Co too low in energy beside many of their compounds, so one that has been made can seem unstable, most of all where that element is among its competing phases.", "Plain r²SCAN's moments in the antiferromagnetic metals that we tested were about right where the measured ones are large, but 1 to 2 μB too high where those are about 2 μB or less. Plain r²SCAN also gives moments, small or large, to many metals that have no magnetic order."], "caution": "Some of these results are doubtful; see the notes after them.", "structure": {"cell": {"a": 3.962, "b": 4.532, "c": 11.023}, "sites": [["La", "1a", 0, 0, 0], ["La", "1b", 0, 0.5, 0.2676], ["La", "1c", 0.5, 0, 0.5023], ["La", "1d", 0.5, 0.5, 0.7825], ["Pt", "1a", 0, 0, 0.7241], ["Pt", "1b", 0, 0.5, 0.5456], ["Pt", "1c", 0.5, 0, 0.2186], ["Co", "1d", 0.5, 0.5, 0.0489]], "relaxed_in": "r²SCAN", "starting_structure": "a guess, made by putting other elements into a known structure and scaling its cell"}, "values": {"magnetic_order": "antiferromagnetic", "kind_of_order_is_decided_in_this_method": true, "net_moment_μB_per_formula_unit": 0.0, "site_moments_μB": {"La2": [0.04, -0.04], "La4": [0.09, -0.09], "Co": [1.32, -1.32]}, "with_spin_orbit": {"sizes_of_spin_moments_μB": {"Co": 1.32}}, "without_it_on_the_same_k_points": {"sizes_of_spin_moments_μB": {"Co": 1.32}}, "list_of_orders": [{"order": "the ground state's order (spins opposed in none of the Co–Co pairs at 3.96 Å, all at 4.52 Å and half at 11.05 Å)", "energy_meV_per_magnetic_atom": -27}, {"order": "spins opposed in none of the Co–Co pairs at 3.96 Å, all at 4.52 Å and all at 11.05 Å", "energy_meV_per_magnetic_atom": -23}, {"order": "spins opposed in none of the Co–Co pairs at 3.96 Å, all at 4.52 Å and none at 11.05 Å", "energy_meV_per_magnetic_atom": -20}, {"order": "parallel spins", "energy_meV_per_magnetic_atom": 0}, {"order": "spins opposed in all of the Co–Co pairs at 3.96 Å, none at 4.52 Å and all at 11.05 Å", "energy_meV_per_magnetic_atom": 69}]}, "ground_state": {"method": "r²SCAN", "program": "dft", "energy_above_hull_meV_per_atom": 75}, "notes_on_the_results": {"notes": ["By their coarse meshes of k-points, the list's energies can be several meV off.", "Spins are parallel out to 3.96 Å, and opposed in all of the Co–Co pairs at 4.53 Å and in all at 6.02 Å.", "This is the lowest state found from ten collinear starts. The list's distances and energies, per Co, are from rougher runs with fewer k-points, on the structure relaxed from parallel spins. With the two compared states relaxed and with the full k-points, this state lies 24 meV per Co below parallel spins. The list leaves out further states, from +3.9 up."]}}